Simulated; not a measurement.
{"formula": "LuIr", "space_group": "Pm-3m", "property": "relaxed structure and ground state", "method": {"name": "vdW-DF2", "program": "VASP 6.6.1", "in_general": "The crystal is relaxed with density functional theory in VASP, a plane-wave PAW code, using vdW-DF2, a nonlocal van der Waals functional, with spin. DFT starts from a learned potential's guess (PET-MAD or PET-OMat) where that lies near the starting structure, and from the starting structure too where the guess goes far. A few collinear magnetic orders are tried wherever a moment survives, and the relaxation keeps the starting symmetry unless such an order lowers it. All this is at 0 K, for perfectly ordered crystals, without zero-point energy, spin–orbit coupling or a Hubbard U. VASP gives the energies, forces and stresses, and our own optimiser moves the atoms and the cell, with the stress corrected for the finite cutoff."}, "structure": {"cell": {"a": 3.446}, "sites": [["Lu", "1a", 0, 0, 0], ["Ir", "1b", 0.5, 0.5, 0.5]], "relaxed_in": "vdW-DF2", "starting_structure": "a measured one from the Crystallography Open Database", "before_relaxation": {"space_group": "Pm-3m", "cell": {"a": 3.332}, "sites": [["Lu", "1a", 0, 0, 0], ["Ir", "1b", 0.5, 0.5, 0.5]]}}, "values": {"volume_Å3_per_atom": 20.46, "density_g_per_cm3": 14.9, "formation_energy_eV_per_atom": -1.061, "band_gap_eV": 0.0, "magnetic_order": "none"}, "measured": ["Measured at an unlisted temperature: a = 3.332 Å (Dwight et al., Acta Crystallographica 18, 835, 1965; COD 2310895). The relaxed volume is 10.6% larger."], "notes_on_the_results": {"notes": ["Relaxed LuIr: space group Pm-3m, 2 atoms in the primitive cell, 20.46 Å³ per atom, 14.90 g/cm³", "Neighbours: Lu has 8 Ir at 2.98 Å and 6 Lu at 3.45 Å. Ir has 8 Lu at 2.98 Å and 6 Ir at 3.45 Å.", "Formation energy: −1.061 eV per atom, from hcp Lu (space group P6_3/mmc) and fcc Ir (space group Fm-3m).", "Magnetism: no moments. No lower state came from starting with parallel or opposed spins. The first, coarse run had moments, which died in the relaxation.", "Band gap (vdW-DF2): none, so it is a metal. The density of states at the Fermi level, averaged over about 0.1 eV, is 0.44 per eV per atom."]}, "run_times": {"this_calculation": ["VASP, vdW-DF2 single point, 8 runs (light settings): from 15 s (2 atoms, 1,024 k-points) to 2.0 min (4 atoms, 512 k-points, spin-polarised) on 16 vCPUs, summing to 5.8 min.", "The learned potential PET-OMat, finite-difference Hessian to precondition DFT's relaxation, 3 runs (2 atoms): 7 to 16 s each on 4 vCPUs (AMD EPYC), summing to 31 s.", "VASP, vdW-DF2 relaxation, 3 runs (2 atoms, 3 steps): from 61 s (2,916 k-points) to 78 s (1,372 k-points, spin-polarised) on 16 vCPUs, summing to 3.5 min.", "VASP, vdW-DF2 single point with band energies (2 atoms, 1,024 k-points, bands at 118 k-points): 24 s on 16 vCPUs (AMD EPYC).", "Together these used 2.6 vCPU-hours."]}}